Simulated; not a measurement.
{"step": "Ru(PhEt)(chd)* → Ru(PhEt)* + chd*", "covered_by": "O*, 10 in the cell, or 5.9 a nm²", "abbreviations": {"PhEt": "ethylbenzene, C8H10", "chd": "1,3-cyclohexadiene, C6H8"}, "face": "Ru(10-15)", "about": "Part of a network of reactions for the thermal atomic layer deposition of Ru on itself. The slab was cut from the crystal at rev-vdW-DF2's lattice (a = 2.711, c = 4.276 Å), and is 7.2 Å thick, with its lowest 50% of atoms held. It has narrow (0001) terraces, between steps of both close-packed sorts. In rev-vdW-DF2's tests of this slab with Cl, CO and an adatom, a finer k-mesh than the energies' moved an energy of adsorption by up to 0.01 eV (0.6%), a wider cell (where the site was the same) by 0.01 eV (0.6%), and more held layers by 0.13 eV (7.0%), where the percentages are of those energies' mean size.", "method": "Plane-wave PAW DFT in our DFT code. rev-vdW-DF2 made the structures and vibrations, from starts that learned potentials proposed, and r²SCAN+rVV10, optB88-vdW and RPBE are single points on those structures. optB88-vdW is close kin to rev-vdW-DF2, so their agreement shows little. RPBE has no dispersion, so it binds large fragments too weakly, to the slab and to each other. A star marks what is adsorbed. Energies are electronic, with no zero-point energy unless they say so. PET-MAD ran with D3 dispersion. The slab is Ru100, with its lowest 50 atoms held, in a cell of 1.69 nm² by 25 Å, with a dipole correction. Its k-mesh is 2×2 shifted for structures and 2×2 shifted for energies, which are extrapolated from a Gaussian smearing of 0.2 eV. Each energy had a search for lower electronic states. rev-vdW-DF2's also tested for a magnet, and the other methods have spin only where it found one. In a bond or a structure the slab's atoms are marked (s) and the layer's (l), and z is from the slab's highest atom under the layer alone. Atoms count as bonded within 1.22 times the sum of their covalent radii plus 0.1 Å, and hollows of different stacking aren't told apart. Wavenumbers are with the slab held still, so by the reduced mass the stretch of a bond to one of its atoms is too low, by up to about half where that atom is much the lighter. The layer is held still too, so the stretch of a heavy atom's bond to one of its light atoms can be several times too low. The layer's copies are spectators, and whatever the equation names is added to them. Every structure has that same count, which stay whole on the slab but are arranged anew, and its energy is taken against the layer alone, as its own search arranged it, which needn't be the lowest way. What is added can squeeze the spectators into the rest of a small cell, which can cost more than on a wide face at this coverage. Only a metal atom that is added, bare or in a complex, may bond to spectators, and not if one of its ligands is their like. Any other bond to one counts as another species, and so as another step. Whether such a layer would form, or last at a process's temperature, isn't tested here. Each reactant and product is at its lowest found, in a cell of its own with the whole layer. But Ru(PhEt)(chd)* was sought by landing the free molecule, so a lower form may lie behind a barrier. A path may pass through such a form, and the values still count from the given one.", "the_layer_alone_in_rev-vdW-DF2": {"copies_by_their_bonds": {"O to 3 Ru": 8, "O to 2 Ru": 2}}, "search": "The learned potential PET-MAD began 64 scans, tried tops in 112 further arrangements of the spectators, and refined the lowest. Another search began from a low pose of Ru(PhEt)(chd)* that DFT had relaxed. DFT tried only the lowest few paths, and a lower one may exist. Moves between sites, of the spectators too, are taken to be faster than the step.", "known_errors": ["Against 15 barriers of small molecules on Ru, Rh, Ir and NiAl, derived from measurements (three are those of functionals that match molecular beams, one of them RPBE), the mean absolute error was 0.41 eV (46% of the mean size) in rev-vdW-DF2, 0.50 (55%) in r²SCAN+rVV10, 0.35 (39%) in optB88-vdW and 0.16 (18%) in RPBE. On average rev-vdW-DF2 put the 7 from the gas 0.56 eV (77%) too low, the 5 splittings on the surface 0.29 eV (31%) too low and the 3 recombinations 0.28 eV (22%) too high. In rev-vdW-DF2, 29 differences between them of over 0.2 eV (0.87 on average) were 58% off, and 86% had the right sign. So rev-vdW-DF2 missed our pass mark (0.2 eV and 25%, with differences under 50% off and 85% right in sign). RPBE met it. Trends between faces are barely tested. No measured case had a halogen, a precursor or a large ligand, or was on Mo or a silicide.", "In all 26 whole reactions that were checked against tabulated enthalpies (of metal halides, carbonyls and RuO₄), all four methods put the way from the gaseous precursor to the film too far uphill, by a mean 1.6 to 1.9 eV a molecule (47% to 57% of the mean size). Their spread doesn't show this error, and how it's shared among the steps is unknown.", "That check is of clean faces. Among spectators only two values were checked, water's binding among O on Ru and CO's barrier to burning among O on Rh (with 0.44 of a layer, against the measured 0.5), and the mean absolute error was 0.18 eV (20% of the mean size) in rev-vdW-DF2, 0.33 (37%) in r²SCAN+rVV10, 0.18 (21%) in optB88-vdW and 0.27 (30%) in RPBE. These are too few for a pass.", "A lower arrangement may exist. A fragment that is no step's reactant has seldom had such a start.", "Of 161 random states and tops on covered faces, a search twice as long from another seed found one lower by over 0.1 eV for 29 (18%), by 1.12 eV at most, and only a higher one for 25. It found one for 1 of the 2 that had none.", "In 14 random cases with no spin in the narrower cells, VASP's r²SCAN+rVV10 gave the saddles' heights over their two ends within 0.008 eV of this program's on average (1.0% of their mean size), and 0.04 eV at worst."], "outcome": "On the lowest proposed path DFT couldn't converge this step's saddle, so the barrier is only an estimate, which may be too high or too low. The top is no stationary point: DFT relaxed it with its reacting coordinates held where PET-MAD's path was highest, and with springs on any other bond within the adsorbate that was about to part. Its distances from the slab were held too, as a first relaxation slid away from that point or was otherwise unsound. ", "top_above_the_reactants_eV": {"clean": {"rev-vdW-DF2": 0.53, "r²SCAN+rVV10": 0.51, "optB88-vdW": 0.54, "RPBE": 0.65}}, "top_above_the_free_molecule_eV": {"clean": {"rev-vdW-DF2": -5.01, "r²SCAN+rVV10": -5.7, "optB88-vdW": -4.84, "RPBE": -1.77}}, "entrance": "PET-MAD pressed the molecule through the layer onto the slab and lifted it off in several ways, and DFT relaxed only the highest point of the lowest one or two, with the height of its centre held and springs that keep its bonds from stretching far, which can raise it. A point whose layer then moved by over 0.8 Å is passed over, so the easiest way in may be lower. It lay 2.7 Å from the slab, and at -0.81 eV against the free molecule in rev-vdW-DF2. So no clear barrier over the gas was seen, but the potential may hide one further in.", "in_rev-vdW-DF2": {"apart": {"Ru(PhEt)(chd)*": "Ru to 5 Ru; C to 1 Ru (×7); C to 2 Ru"}, "at_the_top": {"bonds_to_the_slab_Å": {"Ru1–Ru(s)": [2.52, 2.58, 2.62, 2.64, 2.69], "C20–Ru(s)": [2.38], "C22–Ru(s)": [2.27, 2.52], "C24–Ru(s)": [2.13]}, "own_bonds_Å": {"C2–C6": 1.54, "C6–C9": 1.5, "Ru1–C10": 2.4, "C9–C10": 1.43, "Ru1–C12": 2.38, "C10–C12": 1.42, "C12–C14": 1.42, "C14–C16": 1.4, "C9–C18": 1.39, "C16–C18": 1.4, "C20–C22": 1.46, "C22–C24": 1.46, "C24–C26": 1.52, "C26–C29": 1.54, "C20–C32": 1.4, "C29–C32": 1.49}, "bader_charge_e": 0.13, "bader_charges_e": {"Ru1": 0.17, "C2": 0.03, "C6": 0.06, "C9": -0.01, "C10": -0.11, "C12": -0.1, "C14": -0.05, "C16": -0.03, "C18": -0.02, "C20": -0.1, "C22": -0.15, "C24": -0.15, "C26": 0.04, "C29": 0.01, "C32": -0.08}, "work_function_eV": {"the_layer_alone": 5.87, "with_it": 4.81}, "wavenumbers_cm-1": "68i 39 50 71 76 79 89 99 107 126 130 145 159 163 198 217 224 272 316 320 357 383 404 491 500 523 527 542 593 638 679 704 727 752 783 794 810 835 841 874 892 896 901 920 947 956 964 976 1004 1014 1021 1037 1054 1077 1099 1103 1138 1149 1163 1187 1204 1234 1237 1296 1300 1314 1318 1334 1340 1350 1361 1367 1409 1417 1431 1440 1446 1452 1457 1525 1542 2453 2885 2941 2949 2974 2989 2994 2995 3016 3020 3048 3059 3067 3068 3081 3086 3099 3125", "to_the_nearest_spectators_Å": ["H28–O(l) 2.24", "H19–O(l) 2.25", "H15–O(l) 2.53"]}}, "notes": ["In RPBE the reactant lies above the free molecule at this structure, so barriers and rates from that state mean little there."], "doubts": ["Some of these results are doubtful; see the notes after them."], "notes_on_the_results": {"doubts": ["Ru(PhEt)(chd)* is 0.27 eV higher in rev-vdW-DF2 in the lowest pose found with no bond past the usual limit.", "Ru(PhEt)(chd)* on the clean face is 0.23 eV higher in rev-vdW-DF2 in the lowest pose found with no bond past the usual limit.", "Ru(PhEt)(chd)* on the clean face has a ring that lies on the slab, and holds its Ru by only one carbon, so it's well on the way to splitting.", "In rev-vdW-DF2 1 of 3 starts of Ru(PhEt)(chd)* on the clean face didn't stay as they were. The lowest of those became Ru(PhEt)* + chd*, 0.43 eV above the given state, which may be short-lived."]}, "run_times": ["a search for a fragment's layers with the learned potential PET-MAD (140 atoms): 4,876 s on 16 vCPUs (AMD EPYC).", "anneals by molecular dynamics, and relaxations with a learned potential, and not DFT (110 atoms): 48 s on one shared H100.", "relaxations with a learned potential, and not DFT (110 atoms): 1 s on one shared H100.", "rev-vdW-DF2 relaxation of a slab in our DFT code, 5 runs (110 atoms): 116 to 216 s each on 16 vCPUs (AMD EPYC, Intel Xeon).", "rev-vdW-DF2 single point on a slab in our DFT code, with a search for lower electronic states, 4 runs (110 to 143 atoms): 81 to 1,042 s each on 16 vCPUs (AMD EPYC).", "a search for a fragment's poses with the learned potential PET-MAD (133 atoms): 1,886 s on 16 vCPUs (AMD EPYC).", "a search for a step's saddles with the learned potential PET-MAD, 3 runs (133 to 143 atoms): 2,789 to 6,093 s each on 16 vCPUs (AMD EPYC).", "a search for a fragment's poses among spectators with the learned potential PET-MAD (143 atoms): 2,244 s on 16 vCPUs (AMD EPYC).", "rev-vdW-DF2 search for a saddle and its ends in our DFT code, with the learned potential PET-MAD choosing the steps, 2 runs (143 atoms): 1,224 to 6,983 s each on 16 vCPUs (AMD EPYC).", "r²SCAN+rVV10 single point on a slab in our DFT code, with a search for lower electronic states, 2 runs (110 to 143 atoms): 335 to 387 s each on 16 vCPUs (AMD EPYC).", "optB88-vdW single point on a slab in our DFT code, with a search for lower electronic states, 2 runs (110 to 143 atoms): 96 to 133 s each on 16 vCPUs (AMD EPYC, Intel Xeon).", "RPBE single point on a slab in our DFT code, with a search for lower electronic states, 2 runs (110 to 143 atoms): 61 to 142 s each on 16 vCPUs (AMD EPYC, Intel Xeon).", "rev-vdW-DF2 relaxation of a held top in our DFT code, with the learned potential PET-MAD choosing the steps (143 atoms): 273 s on 16 vCPUs (AMD EPYC).", "rev-vdW-DF2 force constants of an adsorbate by finite differences in our DFT code, 6 runs (143 atoms): 1,402 to 3,728 s each on 16 vCPUs (AMD EPYC, Intel Xeon)."]}